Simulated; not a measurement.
{"formula": "C14H6CoKN2O8", "space_group": "I4_1/a", "property": "band gap under pressure", "method": {"name": "r²SCAN+rVV10, from cells of slightly less and more volume with the shape and atoms relaxed, at 0 K", "program": "dft", "known_error": "In our tests of r²SCAN on nine mostly stiff crystals without moments, the gap's dE/d ln V was on average 1.0 eV from the measured one and its dE/dP 7 meV per GPa, though a soft crystal's error per GPa can be many times that."}, "notes": ["Its molecules, chains or layers are only weakly bound to one another, so the modulus, and any slope per GPa, is rough.", "The remaining notes are on the crystal's structure and ground state.", "The gap in r²SCAN+rVV10 is typically 20 to 30% too narrow, by our tests."], "caution": "Some of these results are doubtful; see the notes after them.", "structure": {"origin_choice": 2, "cell": {"a": 6.816, "c": 28.42}, "sites": [["K", "4a", 0, 0.25, 0.125], ["Co", "4b", 0, 0.25, 0.625], ["C", "8e", 0, 0.25, 0.4655], ["C", "16f", 0.0648, 0.0907, 0.7114], ["C", "16f", 0.0659, 0.0844, 0.7602], ["C", "16f", 0.1399, 0.4431, 0.3233], ["O", "16f", 0.041, 0.029, 0.9392], ["O", "16f", 0.1198, -0.0031, 0.633], ["N", "8e", 0, 0.25, 0.5606], ["H", "8e", 0, 0.25, 0.4273], ["H", "16f", 0.1208, 0.4546, 0.2222]], "relaxed_in": "r²SCAN+rVV10", "starting_structure": "a measured one from the Crystallography Open Database"}, "values": {"gap_slope_with_pressure_meV_per_GPa": 5.2, "gap_slope_with_log_volume_eV": -0.12, "least_direct_gap_slope_with_log_volume_eV": -0.12, "hydrostatic_bulk_modulus_GPa": 23.2}, "ground_state": {"method": "r²SCAN+rVV10", "program": "dft", "energy_above_hull_meV_per_atom": 175, "band_gap_eV": 2.69, "magnetic_order": "none"}, "notes_on_the_results": {"notes": ["With 2% less and more volume (steps of 0.02 in ln V), and the shape and atoms relaxed, the pressure changes by +0.51 and −0.41 GPa, which is a bulk modulus of 23.2 GPa. Each 1% of volume changes a by 0.34% and c by 0.32%.", "The r²SCAN+rVV10 gap changes by +3 meV when squeezed and by −1 meV when stretched, so dE/d ln V is −0.12 eV and dE/dP is 5.2 meV per GPa. The two sides differ, so that slope is rough.", "The gap stays direct, so the least direct gap has nearly the same slope.", "A slope of under 1 eV in the volume is within the method's error, so even its sign is unsure."]}, "run_times": {"this_property": ["r²SCAN+rVV10 relaxation in a fixed cell, 5 runs (64 atoms, 64 k-points): from 18 s (4 steps) to 2.2 min (6 steps) on 16 vCPUs, summing to 5.6 min.", "r²SCAN+rVV10 single point with band energies, 3 runs (64 atoms, 25 k-points): from 10 s (bands at 29 k-points) to 31 s (bands at 20 k-points) on 16 vCPUs, summing to 61 s.", "Together these used 1.8 vCPU-hours."]}}